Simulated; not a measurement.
{"formula": "In2UI4Cl2", "space_group": "C2/m", "property": "one free layer's structure and bands, and the energy to peel it off the crystal", "method": {"name": "r²SCAN+rVV10, with HSE06 for the gap that is marked so", "program": "dft", "known_error": "Layers with moments or a Hubbard U are all but untested against measurement, and in our tests of r²SCAN+rVV10 on others its exfoliation energies lay within the wide scatter of measurements for three crystals and 35% under the one measurement for a fourth, the gaps of 11 monolayers were on average a fifth narrower than tunnelling spectra give on a substrate (which itself narrows them), and the ionisation energies of three dichalcogenides were within 0.15 eV of the usual values on a substrate, so that with the narrow gaps their affinities came out 0.4 to 0.6 eV too large, while wide-gap BN's ionisation energy was 1.5 eV too small. Those tests were all without HSE06."}, "notes": ["Here k is in the reciprocal vectors of the layer's cell.", "The f electrons may fill other orbitals in each run in HSE06 or with spin–orbit coupling, which isn't checked, so those gaps are less sure.", "The layer's other figures leave out spin–orbit coupling.", "The free layer keeps the order of spins that it has within the crystal, and no other was tried.", "The layer was relaxed with about 14 Å of vacuum between its images, keeping its symmetry, and wasn't tested for distortions or unstable vibrations. Its cell is converged to about 0.3% by its stress, with any steps made between relaxations in fixed cells.", "The space group and the ground state are the bulk crystal's, as are the sizes of the errors in the later notes, though their warnings about the method hold for the layer too.", "The remaining notes are on the crystal's structure and ground state.", "A partly filled 5f shell has several states in r²SCAN, and a calculation can end in one that is up to 0.1 eV per atom above the lowest, with another gap and another ranking of the magnetic orders.", "The ground state's moments on uranium are the spins alone, without the orbital moments that spin–orbit coupling brings. The real moments on uranium, and their order, may be quite different, or they may vanish.", "r²SCAN puts the filled 5f levels of uranium too high and the empty ones too low, so the real gap may be much wider than r²SCAN's, as it was by 1.5 to 2 eV in our tests of three dioxides.", "With spin–orbit coupling a gap in r²SCAN+rVV10 is usually too narrow, so it needn't be nearer the real one than the gap without.", "r²SCAN+rVV10 can choose the wrong magnetic order, or give one to a crystal that really has none."], "caution": "Some of these results are doubtful; see the notes after them.", "structure": {"free_layer": {"layer_group_in_its_standard_setting": "c2/m11", "cell": {"a": 7.756, "b": 7.756, "gamma": 115.31}, "columns": ["element", "x", "y", "height_Å", "moment_within_its_sphere_μB"], "atoms": [["In", 0.1624, 0.8376, -1.144, 0.0], ["In", 0.8376, 0.1624, 1.144, 0.0], ["U", 0.5, 0.5, 0.0, 1.87], ["I", 0.1182, 0.3703, -1.446, -0.02], ["I", 0.6297, 0.8818, -1.446, -0.02], ["I", 0.3703, 0.1182, 1.446, -0.02], ["I", 0.8818, 0.6297, 1.446, -0.02], ["Cl", 0.6284, 0.3716, -1.889, -0.05], ["Cl", 0.3716, 0.6284, 1.889, -0.05]], "relaxed_in": "r²SCAN+rVV10"}, "bulk_crystal": {"cell": {"a": 12.997, "b": 8.243, "c": 6.379, "beta": 97.96}, "sites": [["In", "4i", 0.3181, 0, 0.7693], ["U", "2a", 0, 0, 0], ["I", "8j", 0.1129, 0.2594, 0.7814], ["Cl", "4i", 0.1499, 0, 0.3019]], "relaxed_in": "r²SCAN+rVV10", "starting_structure": "a calculated one from the Alexandria database"}}, "values": {"exfoliation_energy_meV_per_Å2": 14.0, "exfoliation_energy_meV_per_atom": 84, "layer_band_gap_eV": 1.13, "layer_gap_is_direct": null, "layer_least_direct_gap_within_one_spin_eV": 1.13, "layer_least_direct_gap_at": "Γ", "layer_band_gap_hse06_eV": 2.72, "layer_band_gap_with_spin_orbit_eV": 0.93, "layer_ionisation_energy_eV": 5.73, "layer_electron_affinity_eV": 4.6, "layer_magnetic_order": "ferromagnetic", "layer_net_moment_μB_per_formula_unit": 2.0, "layer_thickness_between_outermost_nuclei_Å": 3.78, "layer_strain_when_freed_percent": {"least": 0.7, "greatest": 0.8}, "layer_spacing_in_the_crystal_Å": 6.32, "shortest_contact_between_layers_Å": 3.44}, "ground_state": {"method": "r²SCAN+rVV10", "program": "dft", "energy_above_hull_meV_per_atom": 91, "magnetic_order": "ferromagnetic", "kind_of_order_is_decided_in_this_method": false}, "notes_on_the_results": {"notes": ["The layer's gap comes out indirect, with its valence top at k = (0.5, −0.5) and its conduction bottom at Γ, but by under 0.1 eV, too little for the method to settle.", "In HSE06, by the DFT code, at the same positions and without spin–orbit coupling, the layer's gap is 2.72 eV. The crystal's gap in HSE06 is 2.30 eV.", "In the DFT code's r²SCAN+rVV10, the layer's gap is 0.93 eV with spin–orbit coupling and 1.13 eV without. The run with the coupling was started with the spins along the layer's normal.", "The layer keeps about the crystal's gap, which suggests that its f electrons fill the same orbitals. If they don't, the exfoliation energy may be far off.", "The shortest contact between the crystal's layers is In–Cl, which may be partly a chemical bond, unlike those in the van der Waals crystals of our tests.", "The remaining notes are on the crystal's structure and ground state.", "The crystal's relaxation moved far from the starting structure.", "The magnetic order is undecided, since the lowest states are too close to rank with confidence.", "The gap depends on the order: in r²SCAN+rVV10 and on the same k-points, another state, with opposed spins and no net moment, has a gap that is 0.09 eV wider."]}, "run_times": {"this_property": ["r²SCAN+rVV10 single point, 10 runs (9 atoms, 96 k-points, spin-polarised): 10 to 30 s each on 16 vCPUs, summing to 3.1 min.", "r²SCAN+rVV10 single point, 2 runs (9 atoms, spin-polarised, cell with vacuum): 60 s (9 k-points) and 80 s (16 k-points) on 4 vCPUs (Intel Xeon).", "r²SCAN+rVV10 relaxation in a fixed cell, 4 runs (9 atoms, 16 k-points, spin-polarised, cell with vacuum): from 15 s (4 steps) to 28 s (7 steps) on 16 vCPUs (AMD EPYC), summing to 76 s.", "r²SCAN+rVV10 single point with band energies, 5 runs (9 atoms, 9 k-points, spin-polarised, cell with vacuum): from 16 s (bands at 13 k-points) to 78 s (bands at 51 k-points) on 16 vCPUs, summing to 2.8 min.", "HSE06 single point with band energies, 2 runs (9 atoms, 9 k-points, bands at 2 k-points, spin-polarised, cell with vacuum): 5.1 to 32 min each on 32 vCPUs (Intel Xeon).", "HSE06 single point with band energies, 2 runs (9 atoms, 36 k-points, bands at 3 k-points, spin-polarised): 5.3 to 83 min each on 16 vCPUs (AMD EPYC).", "PBEsol+U single point, 5 runs (9 atoms, spin-polarised): from 21 s (9 k-points) to 3.0 min (4 k-points, cell with vacuum) on 4 vCPUs (Intel Xeon), summing to 6.4 min.", "PBEsol+U search for the lowest filling of the orbitals, 2 runs (9 atoms, spin-polarised, light settings): 4.7 min (9 k-points) and 12 min (4 k-points, cell with vacuum) on 4 vCPUs (Intel Xeon).", "r²SCAN+rVV10+SOC single point with band energies, 2 runs (9 atoms, 9 k-points, cell with vacuum): 27 s (with a search for the band edges over many further k-points) and 31 s (bands at 13 k-points) on 16 vCPUs (AMD EPYC).", "Together these used 47 vCPU-hours."]}}